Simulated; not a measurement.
{"formula": "CsPr2Ag3Te5", "space_group": "Cmcm", "property": "lattice thermal conductivity", "of": {"temperature_K": 600}, "method": {"name": "the phonons' Boltzmann equation with three-phonon, four-phonon and isotope scattering, and wave-like tunnelling between branches, on forces from r²SCAN+rVV10", "program": "Our DFT code, phono3py 4.13 and FourPhonon 1.3, with our own scripts for the force constants", "known_error": "In our tests near 300 K, some in PBEsol, crystals that were too anharmonic for this method or had imaginary modes came out at 0.3 to 4 times the measured value."}, "notes": ["An element's sites are numbered in the order in which the structure lists them.", "Wavevectors q are in the reciprocal axes of the conventional cell.", "Our tests of these vibrations against measurement had no crystal with a partly filled 4f shell in the core.", "The values leave out spin–orbit coupling.", "The remaining notes are on the crystal's structure and ground state.", "Pr is calculated as trivalent, with its 4f electrons held in the core, so their moment and levels are left out. Its PAW file is pslibrary's, regenerated with an added f projector that was set by agreement with VASP.", "r²SCAN+rVV10 puts Cu's and Ag's filled d levels too high, so such a compound's gap is typically 0.6 to 1.1 eV too narrow, and can close.", "With spin–orbit coupling a gap in r²SCAN+rVV10 is usually too narrow, so it needn't be nearer the real one than the gap without.", "The ground state's values with spin–orbit coupling are our DFT code's without it, plus the changes that VASP finds in r²SCAN, since our DFT code can't add it with our PAW files that hold 4f electrons in the core."], "caution": "Some of these results are doubtful; see the notes after them.", "values": {"conductivity_W_per_m_K": null}, "structure": {"cell": {"a": 4.633, "b": 16.144, "c": 18.944}, "sites": [["Cs", "4c", 0, 0.0584, 0.25], ["Ag", "4c", 0, 0.3395, 0.25], ["Ag", "8f", 0, 0.4144, 0.5269], ["Pr", "8f", 0, 0.1909, 0.5934], ["Te", "4c", 0, 0.7442, 0.25], ["Te", "8f", 0, 0.17, 0.0732], ["Te", "8f", 0, 0.4419, 0.1212]], "relaxed_in": "r²SCAN+rVV10", "starting_structure": "a measured one from the Crystallography Open Database"}, "ground_state": {"method": "r²SCAN+rVV10", "program": "our DFT code", "energy_above_hull_meV_per_atom": 0, "magnetic_order_without_4f_moments": "none"}, "notes_on_the_results": {"notes": ["The conductivity isn't settled, since in displacements as large as thermal motion's at 600 K the cubic forces are 34.1% of the harmonic ones, and we trust force constants of the lattice at rest only up to 30%. The fitted force constants give no imaginary phonon.", "Its phonons' widths are on average 13.2% of their frequencies, where we trust this perturbation theory only up to 8%. The solution itself came to 0.44 W/(m K), as a mean over directions. That and the figures below may be far off, and count as no values. In our tests, crystals that were too anharmonic mostly came out at 0.4 to 0.9 times their measured conductivities, but CuI at 4 times. The force constants were fitted to the forces in 64 randomly displaced supercells, with Born charges found by perturbation theory in our DFT code with r²SCAN.", "By direction, the solution came to 0.54 W/(m K) along a, 0.34 along b and 0.44 along c.", "The heat capacity is 1.28 MJ/(m³ K). In displacements as large as classical thermal motion's, the cubic forces are 34% of the harmonic ones. The strongest bonds set that figure, which says little of a loosely held atom. Over all the modes, most of which carry little heat, the phonons' widths are on average 13.2% of their frequencies. Four-phonon collisions make 19% of the scattering of those that carry the heat.", "Half of the heat is carried by phonons below 21 cm⁻¹, and nine tenths below 55, in a spectrum that reaches 162. Half is carried by free paths of over 13 nm, in modes that hold 0.46% of the heat capacity. Half is carried by phonons that are faster than 1.4 km/s, and half by those that live longer than 7.1 ps. These medians follow whichever modes still carry the heat, so more scattering can raise them.", "By frequency, in steps of 10 cm⁻¹ from zero, the shares of the heat are 8, 38, 30, 9, 4, 3, 3 and 1%, with 5% above 80. By branch, counted from the lowest at each wavevector, the first 6 carry 28, 21, 17, 6, 10 and 1%, and the other 60 together 17%.", "These are the 8 modes with the largest shares of the heat on this mesh of 234 wavevectors, each with its number of equivalent wavevectors, its frequency, speed and lifetime, and their joint share: branch 3 at q = (1/13, 0, 0), ×2, 18 cm⁻¹, 3.1 km/s, 16 ps, 4.9%; branch 1 at q = (1/13, 1/3, 0), ×4, 12 cm⁻¹, 1.4 km/s, 38 ps, 4.6%; branch 3 at q = (0, 1/3, 0), ×2, 19 cm⁻¹, 2.6 km/s, 13 ps, 3.9%; branch 5 at q = (1/13, 0, 1/3), ×4, 24 cm⁻¹, 2.7 km/s, 8.1 ps, 3.5%; branch 1 at q = (1/13, 1/3, 1/3), ×8, 15 cm⁻¹, 1.4 km/s, 16 ps, 3.5%; branch 2 at q = (1/13, 0, 0), ×2, 9 cm⁻¹, 1.6 km/s, 38 ps, 3.1%; branch 1 at q = (0, 0, 1/3), ×2, 9 cm⁻¹, 1.6 km/s, 33 ps, 3.0%; branch 2 at q = (0, 0, 1/3), ×2, 10 cm⁻¹, 1.7 km/s, 24 ps, 2.5%. The modes nearest Γ also stand for the longer waves that the mesh misses, so their shares, and those of the lowest frequencies, depend on the mesh. The four-phonon rates are sampled at random, so the lifetime and share of a mode that is scattered mostly that way can be far off.", "It would be 15% higher without four-phonon scattering, the same with one isotope of each element, and the same by relaxation times, which treat every collision as resisting the flow. Tunnelling between modes gives 42% of it, or 0.19 W/(m K), which is left out of the shares of the heat above. Our own correction for the longest sound waves, which phono3py's mesh samples poorly, gives 11% of the conductivity. In grains of 100 nm, whose walls scatter every phonon, it is 0.40 W/(m K), or 91% as much. That includes 0.19 W/(m K) of tunnelling, which was calculated again with the walls' scattering added to the modes' widths. Of the heat in those grains, tunnelling aside, half is carried below 24 cm⁻¹ and nine tenths below 61, and the lowest three branches carry 61%. With tunnelling, the conductivity within such a grain is 0.49 W/(m K) along a, 0.30 along b and 0.40 along c. Tunnelling isn't calculated again for the mean values without four-phonon scattering and with one isotope of each element, but is held at 0.19 W/(m K).", "By the fitted force constants, the lowest optical mode at Γ is 24 cm⁻¹, moving the atoms mostly along a, with 46% of its kinetic energy on Te (26% on Te2 and 21% on Te3), 28% on Pr and 25% on Ag (25% on Ag2); and the lowest mode of the waves that double the cell, at q = (0, 0, 1/2), is 14 cm⁻¹, moving the atoms mostly along a, with 46% of its kinetic energy on Te (19% on Te2 and 19% on Te3), 24% on Ag (17% on Ag2) and 21% on Pr. Under 40 cm⁻¹ the fit can be off by tens of cm⁻¹, and can hide a weak instability. A mode can be low because its atoms are heavy, so these shares needn't show which atom is held most loosely.", "At 600 K its phonons are strongly damped. Heat then also shifts their frequencies, which is left out, and can change the value by a third or more. The 4f levels of Pr, which scatter phonons and hold heat in a real crystal, are left out.", "A separate calculation of its harmonic spectrum, by frozen waves, found no imaginary mode at its own wavevectors.", "The remaining notes are on the crystal's structure and ground state.", "The ground state's band edges weren't searched for again with spin–orbit coupling, so its gap with that may be too wide."]}, "run_times": {"this_property": ["Drawing of randomly displaced supercells: 2 s on 4 vCPUs (Intel Xeon).", "Our DFT code, r²SCAN+rVV10 single point, 68 runs: from 14 s (66 atoms, 4 k-points) to 2.7 min (110 atoms, 12 k-points) on 16 vCPUs, summing to 44 min.", "Our DFT code, r²SCAN DFPT permittivity and Born charges with their ground state (22 atoms, 40 k-points, 144-point k-mesh for the field's response in a reduced basis): 20 min on 16 vCPUs (AMD EPYC).", "phono3py and FourPhonon, phonon Boltzmann transport with three-phonon scattering and randomly sampled four-phonon processes, after a fit of force constants to given forces (22 atoms, 234 three-phonon q-points): 3.2 min on 16 vCPUs (Intel Xeon).", "Together these used 18 vCPU-hours."]}}